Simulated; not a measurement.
{"formula": "Y2Co2Si2C", "space_group": "C2/m", "property": "band gap", "method": {"name": "HSE06, without phonons or spin–orbit coupling", "program": "dft", "known_error": "In our tests HSE06 closed several narrow gaps, of up to 0.3 eV, and an optical one of 0.75 eV. A zero can also be false where the real crystal has a lower symmetry."}, "notes": ["The remaining notes are on the crystal's structure and ground state.", "r²SCAN can give a metal moments that are too large, or that the real one lacks, and can choose the wrong order."], "values": {"band_gap_eV": 0.0}, "structure": {"cell": {"a": 10.583, "b": 3.884, "c": 6.789, "beta": 129.98}, "sites": [["Y", "4i", 0.438, 0, 0.703], ["Co", "4i", 0.1983, 0, 0.089], ["Si", "4i", 0.158, 0, 0.7091], ["C", "2a", 0, 0, 0]], "relaxed_in": "r²SCAN", "starting_structure": "a calculated one from the Open Quantum Materials Database"}, "ground_state": {"method": "r²SCAN", "program": "dft", "energy_above_hull_meV_per_atom": 0, "band_gap_eV": 0.0, "magnetic_order": "antiferromagnetic"}, "run_times": {"this_property": ["HSE06 single point with band energies (14 atoms, 96 k-points, bands at 9 k-points, spin-polarised): 69 s on 16 vCPUs (AMD EPYC).", "HSE06 single point (14 atoms, 96 k-points, spin-polarised): 61 s on 16 vCPUs (AMD EPYC).", "Together these used 35 vCPU-minutes."]}}